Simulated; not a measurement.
{"formula": "Y3Pd4Ge6", "space_group": "P2_1/m", "property": "relaxed structure and formation energy", "method": {"name": "r²SCAN", "program": "dft", "known_error": "On alloys and other crystals with few anions or none in our tests, it missed measured formation enthalpies by 0.05 eV per atom and volumes by 1.5% on average. Its competing phases and elements may have used any of our builds. Put on one zero, their energies agreed within 0.13 meV per atom in nine of ten, but about one magnetic run in fifty ended in another state."}, "notes": ["A learned potential took the relaxation's first steps, and DFT finished it. No distortion of lower symmetry was looked for, except any that an order of spins or orbitals brings, so the crystal may be unstable against one.", "The hull is built from a list of measured and predicted phases of these elements, in the same method. Most of those were relaxed by a learned potential and then loosely by DFT, which in a few left the potential's cell as it was.", "In our tests the cohesive energies of 22 transition metals missed by 0.4 eV per atom on average, and a compound carries its elements' errors in proportion.", "The states at the Fermi level are averaged over about 0.1 eV.", "A label such as Y1 counts that element's sites, in the structure's order.", "The formation energy is relative to hcp Y (ferromagnetic in r²SCAN, unlike the real metal; the moments lower that metal by about 40 meV per Y atom), fcc Pd (ferromagnetic in r²SCAN, unlike the real metal; the moments lower that metal by about 10 meV per Pd atom) and diamond Ge.", "Our list of phases has no other structure of this formula, so none was compared."], "structure": {"cell": {"a": 8.795, "b": 4.344, "c": 13.085, "beta": 99.77}, "sites": [["Y", "2e", 0.0597, 0.25, 0.3169], ["Y", "2e", 0.5965, 0.25, 0.3149], ["Y", "2e", 0.7653, 0.25, 0.0608], ["Pd", "2e", 0.1531, 0.25, 0.5855], ["Pd", "2e", 0.4653, 0.25, 0.8783], ["Pd", "2e", 0.6441, 0.25, 0.608], ["Pd", "2e", 0.973, 0.25, 0.8776], ["Ge", "2e", 0.1227, 0.25, 0.0739], ["Ge", "2e", 0.1939, 0.25, 0.776], ["Ge", "2e", 0.3802, 0.25, 0.4934], ["Ge", "2e", 0.4142, 0.25, 0.074], ["Ge", "2e", 0.698, 0.25, 0.7933], ["Ge", "2e", 0.8701, 0.25, 0.5101]], "relaxed_in": "r²SCAN", "before_relaxation": {"source": "a guess, made by putting other elements into another crystal's structure, and relaxing or resizing it with learned potentials", "space_group": "P2_1/m", "cell": {"a": 8.847, "b": 4.347, "c": 12.989, "beta": 99.69}, "sites": [["Y", "2e", 0.0585, 0.25, 0.3145], ["Y", "2e", 0.597, 0.25, 0.3145], ["Y", "2e", 0.7648, 0.25, 0.0606], ["Pd", "2e", 0.1512, 0.25, 0.5845], ["Pd", "2e", 0.4664, 0.25, 0.8763], ["Pd", "2e", 0.6438, 0.25, 0.6039], ["Pd", "2e", 0.9717, 0.25, 0.8751], ["Ge", "2e", 0.1213, 0.25, 0.0722], ["Ge", "2e", 0.1951, 0.25, 0.7758], ["Ge", "2e", 0.3799, 0.25, 0.4944], ["Ge", "2e", 0.4134, 0.25, 0.0733], ["Ge", "2e", 0.6976, 0.25, 0.7905], ["Ge", "2e", 0.8708, 0.25, 0.5106]]}}, "values": {"formation_energy_eV_per_atom": -0.783, "energy_above_hull_meV_per_atom": 33, "cohesive_energy_eV_per_atom": 4.79, "band_gap_eV": 0.0, "states_at_fermi_level_per_eV_per_atom": 0.34, "unenhanced_sommerfeld_coefficient_mJ_per_K2_per_mol_of_atoms": 0.81, "density_g_per_cm3": 7.6, "volume_Å3_per_atom": 18.95, "magnetic_order": "none", "dimensions_of_bonding": 3, "is_polar": false, "nearest_neighbours_Å": {"Pd–Ge": 2.39, "Y–Ge": 3.02}, "neighbours": {"Y1": "9 Ge at 3.12 to 3.52 Å and 7 Pd at 3.27 to 3.47 Å", "Y2": "9 Ge at 3.20 to 3.49 Å and 6 Pd (2 at 3.21 and 4 at 3.31 Å)", "Y3": "9 Ge at 3.02 to 3.45 Å and 6 Pd (4 at 3.17, 1 at 3.24 and 1 at 3.25 Å)", "Pd1 and Pd3": "5 Ge at 2.39 to 2.54 Å and 4 Y at 3.21 to 3.41 Å", "Pd2 and Pd4": "5 Ge at 2.45 to 2.68 Å and 5 Y at 3.17 to 3.32 Å", "Ge1 and Ge4": "3 Pd at 2.45 to 2.68 Å, 1 Ge at 2.56 Å and 4 Y at 3.06 to 3.32 Å [2 more Ge at 3.05 Å]", "Ge2": "3 Pd (1 at 2.46 and 2 at 2.53 Å) and 6 Y (2 at 3.02, 2 at 3.20 and 2 at 3.21 Å)", "Ge3 and Ge6": "4 Pd at 2.50 to 2.54 Å, 4 Ge at 3.01 to 3.20 Å and 4 Y at 3.12 to 3.33 Å", "Ge5": "3 Pd (1 at 2.39, 1 at 2.48 and 1 at 2.49 Å), 4 Ge at 3.05 Å and 5 Y (1 at 3.45, 2 at 3.49 and 2 at 3.52 Å)"}, "shortest_distances_of_other_pairs_Å": {"Pd–Pd": 3.82, "Y–Y": 3.87}, "lowest_mixture_of_other_formulas": [{"formula": "YPd2Ge2", "space_group": "I4/mmm", "share_of_atoms": 0.577, "formation_energy_eV_per_atom": -0.837, "structure_is_by_analogy": true}, {"formula": "Y2PdGe6", "space_group": "Cmce", "share_of_atoms": 0.231, "formation_energy_eV_per_atom": -0.611, "structure_is_by_analogy": true}, {"formula": "Y5Pd4Ge6", "space_group": "Immm", "share_of_atoms": 0.192, "formation_energy_eV_per_atom": -1.002, "structure_is_by_analogy": true}], "energy_above_that_mixture_meV_per_atom": 33}, "notes_on_the_results": {"notes": ["The relaxed crystal is itself among the listed phases, one built by analogy with a form of Y₃Pt₄Ge₆.", "No lower state came from starting with parallel or opposed spins."]}, "run_times": {"relaxation_and_ground_state": ["The learned potential PET-MAD, first guess at the structure, which DFT may not use (26 atoms): 14 s on 4 vCPUs (Intel Xeon).", "r²SCAN single point, 13 runs: from 16 s (26 atoms, 72 k-points, light settings) to 86 s (52 atoms, 36 k-points, spin-polarised, light settings) on 16 vCPUs (Intel Xeon), summing to 9.9 min.", "r²SCAN relaxation (26 atoms, 84 k-points, 5 steps): 60 s on 16 vCPUs (Intel Xeon).", "r²SCAN single point with band energies (26 atoms, 96 k-points, bands at 152 k-points): 85 s on 16 vCPUs (Intel Xeon).", "Together these used 3.3 vCPU-hours."]}}